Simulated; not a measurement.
{"formula": "Ti6C2O", "space_group": "P4_2/mnm", "property": "Bader charges", "method": {"name": "r²SCAN, with Bader's analysis of the density", "program": "our DFT code", "known_error": "In our tests on over 100 crystals, our DFT code's and VASP's mean charges of an element differed by 0.01 e in the median, and by about 0.3 e at most, in perchlorates, where our DFT code's match a calculation with all the electrons."}, "notes": ["Sites are numbered by element in the order of the structure's list, and are given only where an element's atoms differ by 0.05 e or more.", "A Bader charge is not an oxidation state: in a salt it's usually smaller, and in an alloy it also counts how the atoms share the space.", "Our own script averages the atoms' charges, and gives any maximum of the density on a bond between two like atoms of a non-metal or metalloid to those atoms.", "Electrons between the atoms, as in an electride, count as an atom's unless the density has a maximum there."], "structure": {"cell": {"a": 4.987, "c": 9.24}, "sites": [["Ti", "4f", 0.2987, 0.2987, 0], ["Ti", "8j", 0.296, 0.296, 0.3355], ["C", "4e", 0, 0, 0.3311], ["O", "2a", 0, 0, 0]], "relaxed_in": "r²SCAN", "starting_structure": "a calculated one from the Open Quantum Materials Database"}, "values": {"mean_charges_e": {"Ti": 1.06, "C": -2.42, "O": -1.54}, "charges_of_unlike_sites_e": {"Ti1": 0.94, "Ti2": 1.13}, "mean_basin_volumes_Å3": {"Ti": 12.5, "C": 14.7, "O": 10.2}}, "ground_state": {"method": "r²SCAN", "program": "our DFT code", "energy_above_hull_meV_per_atom": 1, "magnetic_order": "none"}, "run_times": {"this_property": ["Our DFT code, r²SCAN single point with Bader charges (18 atoms, 384 k-points): 56 s on 4 vCPUs (AMD EPYC)."]}}